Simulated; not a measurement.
{"formula": "Si3N4", "space_group": "P6_3/m", "property": "a dopant's or impurity's charge states, levels and formation energy", "of": {"defect": "Ta on Si's site"}, "series": ["Guests on Si's site in Si3N4 (P6_3/m)", "Ta on Si's site in different crystals"], "results": {"r²SCAN": {"method": {"name": "r²SCAN supercell at one k-point, searched from several starting structures in PBEsol, corrected for its size, and set against HSE06's band edges, with the energies of the states that are stable or nearly so from a larger supercell of 168 atoms", "program": "VASP 6.6.1 for the supercells and the alignment of the band edges, and our DFT code for the host's permittivities, gap in HSE06 and competing phases, with our own scripts for the search, the relaxations and the size correction", "known_error": "As it's run here, against 33 measured levels of 4d and 5d metals on a site (21 in Si or Ge), this method was 0.18 eV off on average, or 14% of the gap (35% at worst), and mostly too high, where guessing mid-gap is 26% off. Any that it didn't find in the gap (5) count as at its edge. That passed our mark. As it's run here, 16 levels of single donors were 0.12 eV from measured ones on average, or 39% of their mean depth. It gave no value for 4 more, which may be the harder ones. The tests of the method as it's run here weren't blind: the calculation, and our rules for which values count, were refined after results on those cases had been seen, though nothing was fitted to them. With earlier builds and no larger supercell, a blind test missed our pass mark on 20 donors, whose depths were 0.15 eV from measured ones on average (75% of the mean depth). Formation energies were checked only for 8 interstitial 3d metals in Si, and were 0.43 eV (16%) from measured ones on average, and mostly too low.", "formation_energies": "They are VASP's, all lowered by 0.10 eV, which is our DFT code's difference from it on single points at a charge of +1, each with its own elements. That is because VASP's PAW files here are lighter."}, "values": {"host_band_gap_in_HSE06_eV": 5.77, "stable_charges": [1, 0, -1, -3, -4], "transition_levels": [{"charges": "+1/0", "above_valence_band_eV": 3.19, "below_conduction_band_eV": 2.58}, {"charges": "0/-1", "above_valence_band_eV": 4.37, "below_conduction_band_eV": 1.4}, {"charges": "-1/-3", "above_valence_band_eV": 4.9, "below_conduction_band_eV": 0.87}, {"charges": "-3/-4", "above_valence_band_eV": 5.73, "below_conduction_band_eV": 0.04}], "formation_energy_with_fermi_level_at_valence_band_top_eV": {"+1": -0.31, "0": 2.88, "-1": 7.25, "-2": 12.45, "-3": 17.05, "-4": 22.78, "-5": 28.97}, "formation_energy_with_fermi_level_in_mid_gap_eV": 2.57, "growth_for_these_energies": {"favours_the_defect": "most", "chemical_potentials_from_elements_at_0_K_eV": {"Ta": -1.67, "Si": -1.6}, "in_equilibrium_with": ["solid TaN from the Materials Project"]}, "unpaired_electrons": {"+1": 0, "0": 1, "-1": null, "-3": 0, "-4": 1}}, "bader_charges": {"method": "Bader's partition of r²SCAN's density in our DFT code, on VASP's structures and spins, in units of e. They are usually much smaller than formal charges.", "by_the_cell's_charge": {"+1": {"guest": 2.61, "atom_that_it_replaces": 3.22, "nearest_neighbours": [{"element": "N", "count": 4, "mean_charge": -2.09, "in_the_perfect_crystal": -2.41}]}, "0": {"guest": 2.28, "atom_that_it_replaces": 3.22, "nearest_neighbours": [{"element": "N", "count": 4, "mean_charge": -2.18, "in_the_perfect_crystal": -2.41}]}, "−1": {"guest": 1.98, "atom_that_it_replaces": 3.22, "nearest_neighbours": [{"element": "N", "count": 4, "mean_charge": -2.22, "in_the_perfect_crystal": -2.41}]}, "−3": {"guest": 2.08, "atom_that_it_replaces": 3.22, "nearest_neighbours": [{"element": "N", "count": 3, "mean_charge": -2.05, "in_the_perfect_crystal": -2.41}]}, "−4": {"guest": 1.8, "atom_that_it_replaces": 3.22, "nearest_neighbours": [{"element": "N", "count": 3, "mean_charge": -2.11, "in_the_perfect_crystal": -2.41}]}}}, "second_code": {"method": "Our DFT code repeated the stable states in r²SCAN as single points on VASP's structures and spins, with its own PAW files and its own energies of the elements. It then searched each for a lower electronic state, with the spin free and the atoms held. The structures, the band edges, any change in a larger supercell and any hydrogen-like estimate are taken from the first calculation, so those aren't checked.", "levels_above_valence_band": {"(+1/0)": {"VASP_eV": 3.19, "dft_eV": 3.21, "difference_as_percent_of_the_gap": 0.4}, "(0/−1)": {"VASP_eV": 4.37, "dft_eV": 4.37, "difference_as_percent_of_the_gap": 0.0}, "(−1/−3)": {"VASP_eV": 4.9, "dft_eV": 4.9, "difference_as_percent_of_the_gap": 0.0}, "(−3/−4)": {"VASP_eV": 5.73, "dft_eV": 5.7, "difference_as_percent_of_the_gap": -0.5}}, "formation_energy_from_the_elements_in_mid_gap": {"VASP_eV": 2.61, "dft_eV": 2.51, "difference_as_percent": -4.0}, "search_by_charge": {"+1": "It found no state more than 0.05 eV lower.", "0": "It found no state more than 0.05 eV lower.", "−1": "It found no state more than 0.05 eV lower.", "−3": "It found no state more than 0.05 eV lower.", "−4": "It found no state more than 0.05 eV lower."}}, "g0w0": {"method": "Our DFT code ran G₀W₀ from r²SCAN, without spin–orbit coupling, on the host's own cell, with a k-mesh of 5×2×2, and on the defect's closed shells, with the supercell's 84 sites and one k-point. A closed shell's quasiparticle gives the level with the atoms held, and our own code corrects that for the cell's size, taking its charge as a point. VASP's energy of the relaxation that follows is added where an electron leaves, and subtracted where one arrives. A level that takes several electrons at once is the mean of its steps. These levels weren't converged in the cell's size or checked against measurements, and a d or f level can depend strongly on the functional from which G₀W₀ starts.", "host's_gap_eV": 6.63, "levels": {"(+1/0)": {"r²SCAN's_level_as_percent_of_HSE06's_gap": 55, "G₀W₀'s_level_above_its_valence_band_eV": 3.43, "as_percent_of_its_gap": 52, "steps": [{"from_charge": 1, "to_charge": 0, "G₀W₀'s_level_with_the_atoms_held_eV": 4.1, "r²SCAN's_relaxation_energy_eV": 0.66, "change_in_a_larger_supercell_eV": -0.02}]}, "(0/−1)": {"r²SCAN's_level_as_percent_of_HSE06's_gap": 76, "G₀W₀'s_level_above_its_valence_band_eV": 4.63, "as_percent_of_its_gap": 70, "steps": [{"from_charge": -1, "to_charge": 0, "G₀W₀'s_level_with_the_atoms_held_eV": 3.31, "r²SCAN's_relaxation_energy_eV": 1.31, "change_in_a_larger_supercell_eV": 0.01}]}, "(−1/−3)": {"r²SCAN's_level_as_percent_of_HSE06's_gap": 85, "G₀W₀'s_level_above_its_valence_band_eV": 5.18, "as_percent_of_its_gap": 78, "steps": [{"from_charge": -1, "to_charge": -2, "G₀W₀'s_level_with_the_atoms_held_eV": 6.17, "r²SCAN's_relaxation_energy_eV": 0.7, "change_in_a_larger_supercell_eV": 0.02}, {"from_charge": -3, "to_charge": -2, "G₀W₀'s_level_with_the_atoms_held_eV": 3.1, "r²SCAN's_relaxation_energy_eV": 1.63, "change_in_a_larger_supercell_eV": 0.14}]}, "(−3/−4)": {"r²SCAN's_level_as_percent_of_HSE06's_gap": 99, "G₀W₀'s_level_above_its_valence_band_eV": 6.13, "as_percent_of_its_gap": 92, "steps": [{"from_charge": -3, "to_charge": -4, "G₀W₀'s_level_with_the_atoms_held_eV": 6.86, "r²SCAN's_relaxation_energy_eV": 0.81, "change_in_a_larger_supercell_eV": 0.08}]}}}}, "HSE06": {"method": {"name": "HSE06 supercell at one k-point, with the atoms relaxed from where r²SCAN left them after a search in PBEsol, and also from where the other hybrid did, and corrected for its size, with r²SCAN's changes of energy in a larger supercell of 168 atoms", "program": "Our DFT code, after the semilocal runs in VASP 6.6.1, with our own scripts for the search, the relaxations and the size correction", "known_error": "As it's run here, against 33 measured levels of 4d and 5d metals on a site (21 in Si or Ge), this method was 0.12 eV off on average, or 10% of the gap (32% at worst), and mostly too high, where guessing mid-gap is 26% off. Any that it didn't find in the gap (6) count as at its edge. That passed our mark. As it's run here, 19 levels of single donors were 0.10 eV from measured ones on average, or 32% of their mean depth. It gave no value for 1 more, which may be the harder ones. The tests of the method as it's run here weren't blind: the calculation, and our rules for which values count, were refined after results on those cases had been seen, though nothing was fitted to them. With an earlier build of VASP, no larger supercell and the atoms held, a blind test missed our pass mark on 20 donors, whose depths were 0.13 eV from measured ones on average (59% of the mean depth)."}, "values": {"host_band_gap_eV": 5.77, "stable_charges": [1, 0, -1, -3, -4], "transition_levels": [{"charges": "+1/0", "above_valence_band_eV": 3.08, "below_conduction_band_eV": 2.69}, {"charges": "0/-1", "above_valence_band_eV": 4.31, "below_conduction_band_eV": 1.46}, {"charges": "-1/-3", "above_valence_band_eV": 4.87, "below_conduction_band_eV": 0.9}, {"charges": "-3/-4", "above_valence_band_eV": 5.62, "below_conduction_band_eV": 0.15}], "capture_of_a_carrier": {"charge_before": 0, "captures": "hole", "zero_phonon_line_eV": 3.08, "relaxation_energy_eV": 0.74, "mean_phonon_energy_meV": 103, "huang_rhys_factor": 7.2, "classical_barrier_to_nonradiative_capture_eV": 1.84, "emission_peak_if_radiative_eV": 2.33, "emission_width_at_300_K_eV": 0.66}}}, "DD-RSH-CAM": {"method": {"name": "DD-RSH-CAM supercell at one k-point, with the atoms relaxed from where r²SCAN left them after a search in PBEsol, and corrected for its size, with r²SCAN's changes of energy in a larger supercell of 168 atoms", "program": "Our DFT code, after the semilocal runs in VASP 6.6.1, with our own scripts for the search, the relaxations and the size correction", "known_error": "As it's run here, against 31 measured levels of 4d and 5d metals on a site (21 in Si or Ge), this method was 0.17 eV off on average, or 13% of the gap (32% at worst), and mostly too high, where guessing mid-gap is 25% off. Any that it didn't find in the gap (6) count as at its edge. That passed our mark. It gave no value for 2 more. As it's run here, 20 levels of single donors were 0.15 eV from measured ones on average, or 50% of their mean depth, and mostly too deep. The tests of the method as it's run here weren't blind: the calculation, and our rules for which values count, were refined after results on those cases had been seen, though nothing was fitted to them. With an earlier build of VASP, no larger supercell and the atoms held, a blind test missed our pass mark on 17 donors, whose depths were 0.19 eV from measured ones on average (79% of the mean depth)."}, "values": {"host_band_gap_eV": 6.87, "stable_charges": [1, 0, -1, -3, -4, -5], "transition_levels": [{"charges": "+1/0", "above_valence_band_eV": 3.65, "below_conduction_band_eV": 3.23}, {"charges": "0/-1", "above_valence_band_eV": 5.0, "below_conduction_band_eV": 1.87}, {"charges": "-1/-3", "above_valence_band_eV": 5.7, "below_conduction_band_eV": 1.17}, {"charges": "-3/-4", "above_valence_band_eV": 6.26, "below_conduction_band_eV": 0.61}, {"charges": "-4/-5", "above_valence_band_eV": 6.49, "below_conduction_band_eV": 0.38}], "capture_of_a_carrier": {"charge_before": 0, "captures": "hole", "zero_phonon_line_eV": 3.65, "relaxation_energy_eV": 0.76, "mean_phonon_energy_meV": 107, "huang_rhys_factor": 7.1, "classical_barrier_to_nonradiative_capture_eV": 2.75, "emission_peak_if_radiative_eV": 2.89, "emission_width_at_300_K_eV": 0.68}}}}, "formation_energy_from_the_elements_in_mid_gap": {"about": "The guest comes from its element at 0 K, and any atom that it replaces returns to its own, so no compound limits their chemical potentials. The Fermi level is in the middle of HSE06's gap, and each method has its own lowest charge there. The elements have r²SCAN's structures and magnetic orders in each method, but for weak moments and moves worth under 0.05 eV, and any change that r²SCAN found in a larger supercell is added in each. Unless it's noted otherwise, the r²SCAN and rev-vdW-DF2 values are VASP's, shifted by our DFT code's difference from it on single points in r²SCAN. The HSE06 value comes from the same code and supercells as its levels, with no dispersion forces. The rev-vdW-DF2 value comes from single points in VASP on r²SCAN's structures and spins, at each charge within 0.5 eV of the lowest in r²SCAN. HSE06's and rev-vdW-DF2's formation energies haven't been checked against measurements. HSE06's value rests on elemental Ta, and a hybrid is poorly suited to a metal with partly filled d bands.", "r²SCAN": {"program": "VASP, shifted towards our DFT code", "charge": 1, "energy_eV": 2.51}, "HSE06": {"program": "our DFT code", "charge": 1, "energy_eV": 2.61, "by_charge_with_fermi_level_at_valence_band_top_eV": {"+1": -0.27, "0": 2.81, "−1": 7.11, "−3": 16.85, "−4": 22.47}}, "rev-vdW-DF2": {"program": "VASP, shifted towards our DFT code", "charge": 1, "energy_eV": 2.77}, "agreement": {"on_the_sign": "they agree", "spread_eV": 0.26, "spread_as_percent_of_the_mean_size": 10}}, "explaining_quantities": {"about": "These are for the first supercell, and the charges that came out stable, except those whose energy is only an estimate. Each functional relaxes from the last one's structure, and stops once it's predicted to gain under 8 meV more (16 in r²SCAN, after its first step), so distances may be a few hundredths of an Å off its own minimum, or still the last one's. One k-point can split bonds that should be equal, by as much as 6% for a soft centre in a narrow gap, and so a splitting of that size doesn't show a real distortion. A guest's move off its site may be false too. Orbitals are Kohn–Sham ones at the supercell's one k-point, which misses the band edges, and count from that functional's own valence-band top with no correction for the cell's charge, so they aren't transition levels. The nearest atoms needn't all be bonded.", "host_band_edges_on_r²SCAN's_structure_with_the_mean_potentials_aligned": {"r²SCAN": {"valence_band_top_eV": 0.0, "conduction_band_bottom_eV": 4.98}, "HSE06": {"valence_band_top_eV": -0.69, "conduction_band_bottom_eV": 5.08}}, "host_static_permittivity_in_r²SCAN_principal_values": [7.8, 7.8, 7.8], "r²SCAN": {"moments_and_shares": "within VASP's atomic spheres", "nearest_atoms_of_the_replaced_atom_Å": {"N": [1.73, 1.73, 1.74, 1.74]}, "by_charge": {"+1": {"nearest_atoms_Å": {"N": [1.92, 1.92, 1.92, 1.93]}, "guest_off_its_site_Å": 0.13, "largest_move_of_a_host_atom_Å": 0.24, "the_cell's_moment_μB": 0, "highest_filled_orbital": {"eV": -0.35, "percent_on_the_guest": 0}, "lowest_empty_orbital": {"eV": 2.86, "percent_on_the_guest": 76}}, "0": {"nearest_atoms_Å": {"N": [1.95, 1.95, 1.97, 2.02]}, "guest_off_its_site_Å": 0.25, "largest_move_of_a_host_atom_Å": 0.31, "the_cell's_moment_μB": 1, "moment_on_the_guest_μB": 0.57, "highest_filled_orbital": {"eV": 2.47, "percent_on_the_guest": 72}, "lowest_empty_orbital": {"eV": 3.78, "percent_on_the_guest": 76}}, "-1": {"is_settled": false, "nearest_atoms_Å": {"N": [1.94, 1.95, 2.01, 2.08]}, "guest_off_its_site_Å": 0.36, "largest_move_of_a_host_atom_Å": 0.35, "the_cell's_moment_μB": 0, "highest_filled_orbital": {"eV": 2.59, "percent_on_the_guest": 57}, "lowest_empty_orbital": {"eV": 4.13, "percent_on_the_guest": 76}}, "-3": {"nearest_atoms_Å": {"N": [1.81, 2.06, 2.07, 2.4]}, "guest_off_its_site_Å": 0.8, "largest_move_of_a_host_atom_Å": 1.95, "the_cell's_moment_μB": 0, "highest_filled_orbital": {"eV": 1.55, "percent_on_the_guest": 33}, "lowest_empty_orbital": {"eV": 3.98, "percent_on_the_guest": 71}}, "-4": {"nearest_atoms_Å": {"N": [1.83, 2.18, 2.18, 2.34]}, "guest_off_its_site_Å": 0.76, "largest_move_of_a_host_atom_Å": 1.86, "the_cell's_moment_μB": 1, "moment_on_the_guest_μB": 0.54, "highest_filled_orbital": {"eV": 3.14, "percent_on_the_guest": 71}, "lowest_empty_orbital": {"eV": 4.44, "percent_on_the_guest": 64}}}}, "HSE06": {"moments_and_shares": "Hirshfeld's and Voronoi's, in our DFT code", "nearest_atoms_of_the_replaced_atom_Å": {"N": [1.73, 1.73, 1.74, 1.74]}, "by_charge": {"+1": {"nearest_atoms_Å": {"N": [1.91, 1.91, 1.91, 1.92]}, "guest_off_its_site_Å": 0.13, "largest_move_of_a_host_atom_Å": 0.23, "the_cell's_moment_μB": 0, "highest_filled_orbital": {"eV": -0.38, "percent_on_the_guest": 0}, "lowest_empty_orbital": {"eV": 3.91, "percent_on_the_guest": 50}}, "0": {"nearest_atoms_Å": {"N": [1.94, 1.94, 1.95, 2.01]}, "guest_off_its_site_Å": 0.25, "largest_move_of_a_host_atom_Å": 0.29, "the_cell's_moment_μB": 1, "moment_on_the_guest_μB": 0.62, "highest_filled_orbital": {"eV": 2.73, "percent_on_the_guest": 51}, "lowest_empty_orbital": {"eV": 4.83, "percent_on_the_guest": 47}}, "-1": {"nearest_atoms_Å": {"N": [1.93, 1.94, 1.99, 2.07]}, "guest_off_its_site_Å": 0.35, "largest_move_of_a_host_atom_Å": 0.34, "the_cell's_moment_μB": 0, "highest_filled_orbital": {"eV": 2.93, "percent_on_the_guest": 36}, "lowest_empty_orbital": {"eV": 5.17, "percent_on_the_guest": 45}}, "-3": {"nearest_atoms_Å": {"N": [1.79, 2.06, 2.06, 2.39]}, "guest_off_its_site_Å": 0.8, "largest_move_of_a_host_atom_Å": 1.92, "the_cell's_moment_μB": 0, "highest_filled_orbital": {"eV": 1.73, "percent_on_the_guest": 23}, "lowest_empty_orbital": {"eV": 4.91, "percent_on_the_guest": 43}}, "-4": {"nearest_atoms_Å": {"N": [1.82, 2.16, 2.17, 2.32]}, "guest_off_its_site_Å": 0.75, "largest_move_of_a_host_atom_Å": 1.84, "the_cell's_moment_μB": 1, "moment_on_the_guest_μB": 0.62, "highest_filled_orbital": {"eV": 3.38, "percent_on_the_guest": 49}, "lowest_empty_orbital": {"eV": 5.32, "percent_on_the_guest": 35}}}}, "DD-RSH-CAM": {"moments_and_shares": "Hirshfeld's and Voronoi's, in our DFT code", "nearest_atoms_of_the_replaced_atom_Å": {"N": [1.73, 1.74, 1.74, 1.74]}, "by_charge": {"+1": {"nearest_atoms_Å": {"N": [1.9, 1.91, 1.91, 1.91]}, "guest_off_its_site_Å": 0.12, "largest_move_of_a_host_atom_Å": 0.22, "the_cell's_moment_μB": 0, "highest_filled_orbital": {"eV": -0.39, "percent_on_the_guest": 0}, "lowest_empty_orbital": {"eV": 5.02, "percent_on_the_guest": 50}}, "0": {"nearest_atoms_Å": {"N": [1.94, 1.94, 1.96, 2.01]}, "guest_off_its_site_Å": 0.23, "largest_move_of_a_host_atom_Å": 0.29, "the_cell's_moment_μB": 1, "moment_on_the_guest_μB": 0.65, "highest_filled_orbital": {"eV": 2.75, "percent_on_the_guest": 53}, "lowest_empty_orbital": {"eV": 5.97, "percent_on_the_guest": 46}}, "-1": {"nearest_atoms_Å": {"N": [1.96, 2.01, 2.01, 2.12]}, "guest_off_its_site_Å": 0.35, "largest_move_of_a_host_atom_Å": 0.35, "the_cell's_moment_μB": 2, "moment_on_the_guest_μB": 1.26, "highest_filled_orbital": {"eV": 3.58, "percent_on_the_guest": 54}, "lowest_empty_orbital": {"eV": 6.66, "percent_on_the_guest": 29}}, "-3": {"nearest_atoms_Å": {"N": [1.79, 2.06, 2.06, 2.42]}, "guest_off_its_site_Å": 0.8, "largest_move_of_a_host_atom_Å": 1.91, "the_cell's_moment_μB": 0, "highest_filled_orbital": {"eV": 1.93, "percent_on_the_guest": 24}, "lowest_empty_orbital": {"eV": 6.06, "percent_on_the_guest": 42}}, "-4": {"nearest_atoms_Å": {"N": [1.81, 2.18, 2.18, 2.35]}, "guest_off_its_site_Å": 0.76, "largest_move_of_a_host_atom_Å": 1.83, "the_cell's_moment_μB": 1, "moment_on_the_guest_μB": 0.65, "highest_filled_orbital": {"eV": 3.44, "percent_on_the_guest": 51}, "lowest_empty_orbital": {"eV": 6.45, "percent_on_the_guest": 34}}, "-5": {"nearest_atoms_Å": {"N": [1.85, 2.22, 2.24, 2.27]}, "guest_off_its_site_Å": 0.64, "largest_move_of_a_host_atom_Å": 1.93, "the_cell's_moment_μB": 0, "highest_filled_orbital": {"eV": 3.37, "percent_on_the_guest": 40}, "lowest_empty_orbital": {"eV": 6.51, "percent_on_the_guest": 27}}}}}, "structure": {"host": {"relaxed_in": "r²SCAN", "relaxed_by": "our DFT code", "cell": {"a": 7.606, "c": 2.906}, "sites": [["Si", "6h", 0.1754, 0.406, 0.25], ["N", "2c", "1/3", "2/3", 0.25], ["N", "6h", 0.3303, 0.2991, 0.25]], "starting_structure": "a measured one from the Crystallography Open Database"}, "defect_in_r²SCAN": {"supercell_vectors_Å": [[3.803, -6.587, 5.812], [-7.606, 0.0, 5.812], [-3.803, -6.587, -5.812]], "the_16_nearest_atoms_from_the_guest_by_charge_Å": {"+1": [["N", -0.8, -0.56, 1.65], ["N", 0.37, 1.88, 0.0], ["N", -0.8, -0.55, -1.66], ["N", 1.77, -0.76, 0.0], ["N", -2.36, 1.63, 0.0], ["Si", 0.11, -0.02, 3.0], ["Si", 0.12, 0.0, -3.01], ["Si", -1.08, 2.83, 0.0], ["Si", -2.18, -1.59, -1.51], ["Si", -2.19, -1.59, 1.5], ["Si", 2.0, 2.46, -0.01], ["N", -2.04, -2.46, -0.01], ["Si", 2.58, -1.18, 1.49], ["Si", 2.58, -1.19, -1.5], ["N", 0.32, 1.69, 2.89], ["N", 0.34, 1.71, -2.9]], "0": [["N", -0.67, -0.59, 1.73], ["N", -0.67, -0.57, -1.74], ["N", 0.47, 1.91, 0.0], ["N", 1.86, -0.8, -0.01], ["N", -2.22, 1.6, 0.0], ["Si", -2.02, -1.58, -1.49], ["Si", -2.02, -1.59, 1.49], ["Si", -0.95, 2.83, 0.0], ["Si", 0.25, -0.04, 3.03], ["Si", 0.27, -0.02, -3.03], ["N", -1.92, -2.5, -0.01], ["Si", 2.09, 2.43, -0.01], ["Si", 2.67, -1.19, 1.46], ["Si", 2.67, -1.2, -1.47], ["N", 0.44, 1.67, 2.92], ["N", 0.47, 1.69, -2.92]], "-1, not settled": [["N", -0.5, -0.57, -1.79], ["N", -0.48, -0.6, 1.79], ["N", 0.57, 1.93, 0.0], ["N", 1.93, -0.78, -0.01], ["N", -2.11, 1.63, 0.0], ["Si", -1.84, -1.49, -1.34], ["Si", -1.85, -1.5, 1.35], ["Si", -0.84, 2.84, 0.01], ["Si", 0.41, 0.01, -3.05], ["Si", 0.39, -0.02, 3.06], ["N", -1.88, -2.61, 0.0], ["Si", 2.18, 2.44, 0.01], ["Si", 2.76, -1.16, 1.45], ["Si", 2.76, -1.17, -1.46], ["N", 0.56, 1.7, 2.95], ["N", 0.59, 1.73, -2.94]], "-3": [["N", 0.5, -1.74, 0.02], ["N", -1.2, 0.24, 1.66], ["N", -1.2, 0.23, -1.67], ["N", -0.02, 2.4, 0.02], ["Si", 2.05, -0.32, 1.5], ["Si", 2.05, -0.32, -1.51], ["N", -2.51, -1.68, -0.01], ["Si", -2.55, -0.76, 1.49], ["Si", -2.55, -0.77, -1.52], ["Si", -0.29, 0.73, 2.97], ["Si", -0.3, 0.75, -2.98], ["N", 1.28, 0.04, -3.07], ["N", 1.29, 0.03, 3.07], ["Si", 1.99, -2.8, 0.0], ["Si", 1.48, 3.11, -0.01], ["N", 2.45, -2.06, -1.55]], "-4": [["N", 0.42, -1.78, 0.03], ["N", -1.41, 0.19, 1.64], ["N", -1.4, 0.18, -1.66], ["N", -0.12, 2.34, 0.02], ["Si", 1.92, -0.43, 1.52], ["Si", 1.91, -0.43, -1.54], ["Si", -0.41, 0.59, 2.91], ["Si", -0.43, 0.62, -2.94], ["Si", -2.68, -0.86, 1.46], ["Si", -2.67, -0.87, -1.51], ["N", -2.68, -1.82, -0.02], ["N", 1.17, -0.09, 3.09], ["N", 1.13, -0.09, -3.11], ["Si", 1.39, 3.03, -0.01], ["Si", 1.86, -2.87, 0.0], ["N", 2.33, -2.18, -1.57]]}}}, "notes": {"on all the methods": ["Charges from +1 to −5 were calculated, in a supercell of 84 atoms whose images lie 9.6 Å apart. There, at one mean-value k-point, away from Γ, VASP relaxed 114 defect structures with PBEsol, and then, with r²SCAN, the best at each charge that the defect held. A relaxation stops, often at its first step in the second functional, once it is predicted to gain under 4 meV more in the first or 8 meV in the second (16 after its first step), and that gain is counted. One that runs out of steps may have up to 50 meV left. The size correction (after Kumagai and Oba) uses a static permittivity of 7.7 to 7.8 by axis. Of the structures in PBEsol, 68 began from random distortions, at charges of +1, 0, −1, −2, −3, −4 and −5. Where PBEsol left other forms near the best there, the lowest few were relaxed in r²SCAN too. Last, seven in PBEsol began from the best structure of a nearby charge, which led to a lower state at a charge of −3. That stage, with its finds carried to nearby charges, lowered the first supercell's own state by 0.75 eV at −3.", "Only the nearest neighbours are listed, so longer bonds may be left out.", "Every value leaves out spin–orbit coupling, which in r²SCAN hardly changes the host's gap. It is strong in the 5d shell of Ta, so any level or spin that involves that shell is less sure.", "The host was relaxed with its symmetry kept. On a coarser k-mesh that both codes took, VASP's gap with the supercell's PAW files differs from our DFT code's in HSE06 by −0.003 eV (−0.1%), and in DD-RSH-CAM by +0.005 eV (+0.1%).", "DD-RSH-CAM's share of exact exchange comes from the electronic permittivity in r²SCAN, and wasn't made self-consistent. Fitted to the screening in the random-phase approximation on r²SCAN's bands, its inverse range is 1.46 Å⁻¹.", "The search can still miss a lower structure. In 91 settled defects of a random sample, twelve further random starting structures at each charge that they held lowered the least energy at some Fermi level by over 0.1 eV in 11, in r²SCAN's first supercell. The median of those falls was 0.4 eV (17% of the gap), and the largest 1.9 eV. Counting unstable charges too, 27 of 424 states fell by over 0.1 eV. This record's values include no such further random structures.", "To scale any error here, 0.1 eV is 1.7% of this crystal's gap in HSE06. The tests and other runs of ours that the methods' notes cite mostly used earlier builds of the programs."], "on r²SCAN": ["Aligned by the mean electrostatic potential, HSE06's valence-band top lies 0.69 eV below r²SCAN's, and its conduction-band bottom 0.10 eV above r²SCAN's, whose gap is 4.98 eV with the supercell's settings. Unless it is said below, a deep level stays put while those edges move, so its depth changes by that edge's shift.", "With r²SCAN, VASP also relaxed the states that are stable or nearly so in a larger supercell, of 168 atoms whose images lie 13.2 Å apart, and corrected them likewise. That changed their energies by −0.03 eV at +1, −0.05 eV at 0, −0.03 eV at −1, −0.01 eV at −2, +0.13 eV at −3, +0.21 eV at −4 and +0.35 eV at −5. The results include those changes, while the structures and the relaxation that follows a capture are the first cell's. Any other charge takes the change of the nearest one that was repeated. Counting from the valence-band top, the first cell alone gave (+1/0) at 3.20 eV; (0/−1) at 4.36 eV; (−1/−3) at 4.82 eV; (−3/−4) at 5.65 eV.", "The level (−1/−3) takes more than one electron at once (negative U), and there the charge −2 lies 0.30 eV higher.", "At a charge of +1, it has 4 N at 1.92 Å, where Si had 4 N at 1.73 Å. At a charge of 0, with one unpaired electron and 82% of the atoms' spin on one Ta, it has 4 N at 1.95 to 2.02 Å, where Si had 4 N at 1.73 Å, and lies 0.3 Å off the site. At a charge of −1, it has 4 N at 1.94 to 2.08 Å, where Si had 4 N at 1.73 Å, and lies 0.4 Å off the site. At a charge of −3, it has 3 N at 1.81 to 2.07 Å, where Si had 4 N at 1.73 Å (of which 1 N is now 2.40 Å away), and lies 0.8 Å off the site, and one N atom has moved 1.9 Å off its site. At a charge of −4, with one unpaired electron and 75% of the atoms' spin on one Ta, it has 3 N at 1.83 to 2.18 Å, where Si had 4 N at 1.73 Å (of which 1 N is now 2.34 Å away), and lies 0.8 Å off the site, and one N atom has moved 1.9 Å off its site.", "Of that relaxation, 0.23 eV is the correction for the cell's size, mostly for the ions' polarisation beyond it. The motion and its forces are only those within the cell. That makes the band 0.67 eV wide at half its height in the cold, and 0.68 eV at 300 K. The two states' parabolas cross 1.8 eV up, which is the classical barrier to capture without light. Any error in HSE06's gap passes into these energies. Stiff modes rule the phonons' mean energy, so the Huang–Rhys factor is a lower bound. This isn't the light of a transition within Ta's own d or f shells, which wasn't calculated. The hole is taken from its band's edge, though by this method it first traps itself in this crystal, by 0.16 eV, which would lower the zero-phonon line by as much. In our tests of an earlier version of this method in GaN, emission peaks were 0.15 to 0.9 eV too low, or 4 to 26% of its gap.", "Where Ta has a partly filled d or f shell, its levels are less sure, since r²SCAN misplaces such a shell. The spin isn't settled, since in the first supercell, with two unpaired electrons the charge of −1 lies only about 0.12 eV higher than with none. That near the conduction-band bottom, and at so high a charge, (−3/−4) may not lie in the gap at all, given the error of the correction for the cell's size.", "With the Fermi level less than 0.31 eV above the valence-band top, or less than 0.08 eV below the conduction-band bottom, its energy is below zero, so it would form until it had pushed the Fermi level back.", "At a charge of −5, where it isn't stable, the last carriers may be the band's own, which only so small a cell holds near the defect. The size correction reaches 5.3 eV in the first supercell, so the energy at a charge of −3, −4 and −5 is less sure. The level (−3/−4) lies inside r²SCAN's own conduction band, and would leave the gap if it moved with that edge to HSE06's. By this method, the last electron at a charge of −4 is bound hardly more deeply, if at all, than one that traps itself in the perfect crystal, which gains perhaps 0.28 eV with its self-interaction avoided. So it may belong or pass to the host, and that charge may not be stable. HSE06 often makes so wide a gap too narrow, by a few tenths of an eV or, in the widest, by over 2 eV, so levels may lie further from one edge or both than is given, and one just inside the true gap may be missed. The edges' error also passes into the formation energies of charged states, and of those with a shallow or localised carrier.", "The chemical potentials rest on energies at 0 K in r²SCAN, by our DFT code, of the elements, the host and any competing phases, each relaxed within its symmetry and searched for lower magnetic states in small cells. Those phases were picked from lists of known and predicted crystals by earlier calculations and learned potentials' estimates, so one may have been missed. Unmeasured cells that seem to be only the host with a little of the guest weren't counted."], "on HSE06": ["Our DFT code then relaxed the perfect cell and nine of the defect's structures in HSE06, on the same lattice. The perfect cell's atoms hardly moved. The valence-band top and the gap of 5.77 eV are HSE06's by our DFT code for the crystal's own cell, whose atoms were relaxed likewise, but on a k-mesh and with its symmetry kept. That hardly changed the gap.", "At each structure's end our DFT code searched for a lower electronic state, with the net spin free. The atoms were held in that search, so it can miss a state that is lower only once they have moved. For the states that count it found none more than 0.03 eV lower.", "At a charge of −1 the defect was also relaxed from the structure and spin that it has in DD-RSH-CAM, which gave no clearly lower state that it holds tightly.", "With r²SCAN, VASP also relaxed the states that are stable or nearly so in a larger supercell, of 168 atoms whose images lie 13.2 Å apart, and corrected them likewise. That changed their energies by −0.03 eV at +1, −0.05 eV at 0, −0.03 eV at −1, −0.01 eV at −2, +0.13 eV at −3, +0.21 eV at −4 and +0.35 eV at −5. HSE06 wasn't run in that cell, and its energies at those charges are given the same changes. Any other charge takes the change of the nearest one that was repeated.", "As the Fermi level rises through the gap, the defect's charge goes from +1 to 0, then −1, then −3, then −4. (+1/0) lies 3.08 eV above the valence-band top and 2.69 eV below the conduction-band bottom. (0/−1) lies 4.31 eV above the valence-band top and 1.46 eV below the conduction-band bottom. (−1/−3) lies 4.87 eV above the valence-band top and 0.90 eV below the conduction-band bottom. It takes more than one electron at once (negative U), and there the charge −2 lies 0.21 eV higher. (−3/−4) lies 5.62 eV above the valence-band top and 0.15 eV below the conduction-band bottom.", "At a charge of +1, it has 4 N at 1.91 Å, where Si had 4 N at 1.73 Å. At a charge of 0, with one unpaired electron and 62% of the atoms' spin on one Ta, it has 4 N at 1.94 to 2.01 Å, where Si had 4 N at 1.73 Å. At a charge of −1, it has 4 N at 1.93 to 2.07 Å, where Si had 4 N at 1.73 Å, and lies 0.4 Å off the site. At a charge of −3, it has 3 N at 1.79 to 2.06 Å, where Si had 4 N at 1.73 Å (of which 1 N is now 2.39 Å away), and lies 0.8 Å off the site, and one N atom has moved 1.9 Å off its site. At a charge of −4, with one unpaired electron and 57% of the atoms' spin on one Ta, it has 3 N at 1.82 to 2.17 Å, where Si had 4 N at 1.73 Å (of which 1 N is now 2.32 Å away), and lies 0.7 Å off the site, and one N atom has moved 1.8 Å off its site.", "The defect's own relaxation in HSE06 gained 0.02 eV at +1, 0.02 eV at 0, 0.02 eV at −1, 0.02 eV at −2, 0.01 eV at −3, 0.02 eV at −4 and 0.10 eV at −5.", "At a charge of 0 the defect can capture a hole from the valence-band top, which frees 3.08 eV. The atoms then move, by 1.8 amu^½ Å in mass-weighted distance, and give 0.74 eV to phonons, so the emission peaks at 2.33 eV. Of that relaxation, 0.24 eV is the correction for the cell's size, mostly for the ions' polarisation beyond it. The motion and its forces are only those within the cell. By the forces that set off that motion, the phonons' mean energy is 103 meV, and so the Huang–Rhys factor is 7.2. That makes the band 0.65 eV wide at half its height in the cold, and 0.66 eV at 300 K. The two states' parabolas cross 1.8 eV up, which is the classical barrier to capture without light. Any error in HSE06's gap passes into these energies. Stiff modes rule the phonons' mean energy, so the Huang–Rhys factor is a lower bound. This isn't the light of a transition within Ta's own d or f shells, which wasn't calculated. This hybrid's light, as it's calculated here, wasn't checked against measurement.", "Where Ta has a partly filled d or f shell, its levels are less sure, since its starting structures and spins come from semilocal functionals, and a hybrid too can misplace such a shell. That near the conduction-band bottom, and at so high a charge, (−3/−4) may not lie in the gap at all, given the error of the correction for the cell's size.", "In the study in r²SCAN, the last electron at a charge of −4 is bound hardly more deeply, if at all, than one that traps itself in the perfect crystal, which gains perhaps 0.28 eV with its self-interaction avoided. So it may belong or pass to the host, and that charge may not be stable. HSE06 often makes so wide a gap too narrow, by a few tenths of an eV or, in the widest, by over 2 eV, so levels may lie further from one edge or both than is given, and one just inside the true gap may be missed."], "on DD-RSH-CAM": ["Our DFT code then relaxed the perfect cell and eight of the defect's structures in DD-RSH-CAM, on the same lattice. The perfect cell's atoms moved by up to 0.01 Å, which gained 0.00 eV, and the defect's structures were given the same moves beforehand. The valence-band top and the gap of 6.87 eV are DD-RSH-CAM's by our DFT code for the crystal's own cell, whose atoms were relaxed likewise, but on a k-mesh and with its symmetry kept. That hardly changed the gap.", "At each structure's end our DFT code searched for a lower electronic state, with the net spin free. The atoms were held in that search, so it can miss a state that is lower only once they have moved. For the states that count it found none more than 0.03 eV lower.", "With r²SCAN, VASP also relaxed the states that are stable or nearly so in a larger supercell, of 168 atoms whose images lie 13.2 Å apart, and corrected them likewise. That changed their energies by −0.03 eV at +1, −0.05 eV at 0, −0.03 eV at −1, −0.01 eV at −2, +0.13 eV at −3, +0.21 eV at −4 and +0.35 eV at −5. DD-RSH-CAM wasn't run in that cell, and its energies at those charges are given the same changes. Any other charge takes the change of the nearest one that was repeated.", "As the Fermi level rises through the gap, the defect's charge goes from +1 to 0, then −1, then −3, then −4, then −5. (+1/0) lies 3.65 eV above the valence-band top and 3.23 eV below the conduction-band bottom. (0/−1) lies 5.00 eV above the valence-band top and 1.87 eV below the conduction-band bottom. (−1/−3) lies 5.70 eV above the valence-band top and 1.17 eV below the conduction-band bottom. It takes more than one electron at once (negative U), and there the charge −2 lies 0.10 eV higher. (−3/−4) lies 6.26 eV above the valence-band top and 0.61 eV below the conduction-band bottom. (−4/−5) lies 6.49 eV above the valence-band top and 0.38 eV below the conduction-band bottom.", "That puts (+1/0) 2.58 eV, (0/−1) 1.39 eV, (−1/−3) 0.87 eV and (−3/−4) 0.04 eV below HSE06's conduction-band bottom.", "At a charge of +1, it has 4 N at 1.91 Å, where Si had 4 N at 1.73 Å. At a charge of 0, with one unpaired electron and 65% of the atoms' spin on one Ta, it has 4 N at 1.94 to 2.01 Å, where Si had 4 N at 1.73 Å. At a charge of −1, with two unpaired electrons and 63% of the atoms' spin on one Ta, it has 4 N at 1.96 to 2.12 Å, where Si had 4 N at 1.73 Å, and lies 0.4 Å off the site. At a charge of −3, it has 3 N at 1.79 to 2.06 Å, where Si had 4 N at 1.73 Å (of which 1 N is now 2.42 Å away), and lies 0.8 Å off the site, and one N atom has moved 1.9 Å off its site. At a charge of −4, with one unpaired electron and 59% of the atoms' spin on one Ta, it has 3 N at 1.81 to 2.18 Å, where Si had 4 N at 1.73 Å (of which 1 N is now 2.35 Å away), and lies 0.8 Å off the site, and one N atom has moved 1.8 Å off its site.", "The defect's own relaxation in DD-RSH-CAM gained 0.02 eV at +1, 0.02 eV at 0, 0.03 eV at −1, 0.03 eV at −2, 0.04 eV at −3, 0.04 eV at −4 and 0.19 eV at −5.", "At a charge of 0 the defect can capture a hole from the valence-band top, which frees 3.65 eV. The atoms then move, by 1.6 amu^½ Å in mass-weighted distance, and give 0.76 eV to phonons, so the emission peaks at 2.89 eV. Of that relaxation, 0.24 eV is the correction for the cell's size, mostly for the ions' polarisation beyond it. The motion and its forces are only those within the cell. By the forces that set off that motion, the phonons' mean energy is 107 meV, and so the Huang–Rhys factor is 7.1. That makes the band 0.67 eV wide at half its height in the cold, and 0.68 eV at 300 K. The two states' parabolas cross 2.8 eV up, which is the classical barrier to capture without light. Any error in DD-RSH-CAM's gap passes into these energies. Stiff modes rule the phonons' mean energy, so the Huang–Rhys factor is a lower bound. This isn't the light of a transition within Ta's own d or f shells, which wasn't calculated. This hybrid's light, as it's calculated here, wasn't checked against measurement.", "Where Ta has a partly filled d or f shell, its levels are less sure, since its starting structures and spins come from semilocal functionals, and a hybrid too can misplace such a shell. At a charge of −5 the correction for the cell's size is 4.6 eV. It takes the charge as a point, and hasn't been tested here at so high a charge, so what rests on that state is less sure than usual.", "The charge −4 is stable by only 0.12 eV, which is within this method's error, so it may not be stable at all. In the study in r²SCAN, the last electron at a charge of −4 and −5 is bound hardly more deeply, if at all, than one that traps itself in the perfect crystal, which gains perhaps 0.28 eV with its self-interaction avoided. So it may belong or pass to the host, and those charges may not be stable."]}, "run_times": ["HSE06 single point, with a search for lower states, in our DFT code (84 atoms): 217 s on 8 vCPUs (AMD EPYC).", "HSE06 relaxation, with a search for lower states, in our DFT code, 2 runs (84 atoms): 79 to 192 s each on 8 vCPUs (AMD EPYC).", "HSE06 band edges of the host in our DFT code (14 atoms): 9 s on 16 vCPUs (AMD EPYC).", "HSE06 relaxation of the host's own cell in our DFT code (14 atoms): 15 s on 8 vCPUs (AMD EPYC).", "HSE06 band edges of the host in our DFT code (14 atoms): 36 s on 8 vCPUs (Intel Xeon).", "HSE06 relaxation, with a search for lower states, in our DFT code, 6 runs (84 atoms): 21 to 37 s each on one H200.", "HSE06 relaxation, with a search for lower states, in our DFT code, 2 runs (84 atoms): 15 to 20 s each on one H100.", "DD-RSH-CAM single point, with a search for lower states, in our DFT code (84 atoms): 264 s on 8 vCPUs (AMD EPYC).", "DD-RSH-CAM relaxation, with a search for lower states, in our DFT code, 2 runs (84 atoms): 142 to 1,346 s each on 8 vCPUs (AMD EPYC, Intel Xeon).", "DD-RSH-CAM band edges of the host in our DFT code (14 atoms): 12 s on 16 vCPUs (AMD EPYC).", "DD-RSH-CAM relaxation of the host's own cell in our DFT code (14 atoms): 55 s on 8 vCPUs (Intel Xeon).", "DD-RSH-CAM band edges of the host in our DFT code (14 atoms): 49 s on 8 vCPUs (Intel Xeon).", "DD-RSH-CAM relaxation, with a search for lower states, in our DFT code (84 atoms): 26 s on one H100.", "DD-RSH-CAM relaxation, with a search for lower states, in our DFT code, 6 runs (84 atoms): 27 to 56 s each on one H200.", "HSE06 single point, with a search for lower states, in our DFT code (84 atoms): 16 s on one H200.", "DD-RSH-CAM single point, with a search for lower states, in our DFT code (84 atoms): 21 s on one H200.", "HSE06 single point of a reference in our DFT code, 2 runs (1 to 2 atoms): 13 to 34 s each on 8 vCPUs (AMD EPYC).", "r²SCAN single point, with a search for lower states, in our DFT code, 6 runs (84 atoms): 31 to 102 s each on 8 vCPUs (AMD EPYC, Intel Xeon).", "r²SCAN single point of a reference in our DFT code, 2 runs (1 to 2 atoms): 3 to 5 s each on 8 vCPUs (AMD EPYC).", "G₀W₀ of the host in our DFT code (14 atoms): 8 s on 16 vCPUs (AMD EPYC).", "G₀W₀ of a doped supercell in our DFT code, 3 runs (84 atoms): 39 to 55 s each on 16 vCPUs (AMD EPYC, Intel Xeon)."]}